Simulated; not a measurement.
{"formula": "Nb2Mn3Ru", "space_group": "C2", "property": "Bader charges", "method": {"name": "r²SCAN, with Bader's analysis of the density", "program": "our DFT code", "known_error": "In our tests on over 100 crystals, our DFT code's and VASP's mean charges of an element differed by 0.01 e in the median, and by about 0.3 e at most, in perchlorates, where our DFT code's match a calculation with all the electrons."}, "notes": ["A Bader charge is not an oxidation state: in a salt it's usually smaller, and in an alloy it also counts how the atoms share the space.", "Our own script averages the atoms' charges, and gives any maximum of the density on a bond between two like atoms of a non-metal or metalloid to those atoms.", "Electrons between the atoms, as in an electride, count as an atom's unless the density has a maximum there.", "The remaining notes are on the crystal's structure and ground state.", "A non-collinear magnetic order, of which none was calculated, may be lower.", "r²SCAN can give a metal moments that are too large, or that the real one lacks, and can choose the wrong order.", "r²SCAN's large moments on Mn made several metals' volumes over 5% too large in our tests."], "caution": "The crystal's structure or ground state is in some doubt; see the notes after the results.", "values": {"mean_charges_e": {"Nb": 0.81, "Mn": -0.07, "Ru": -1.41}, "mean_basin_volumes_Å3": {"Nb": 15.7, "Mn": 12.9, "Ru": 18.9}}, "structure": {"cell": {"a": 8.688, "b": 4.955, "c": 5.026, "beta": 124.52}, "sites": [["Nb", "4c", 0.1229, 0, 0.3721], ["Mn", "2a", 0, 0.5059, 0], ["Mn", "4c", 0.2458, 0.2691, 0.0036], ["Ru", "2b", 0, 0.5183, 0.5]], "relaxed_in": "r²SCAN", "starting_structure": "a calculated one from the Alexandria database"}, "ground_state": {"method": "r²SCAN", "program": "our DFT code", "energy_above_hull_meV_per_atom": 31, "magnetic_order": "antiferromagnetic"}, "notes_on_the_results": {"notes": ["The remaining notes are on the crystal's structure and ground state.", "The crystal's relaxation began in space group C2/m with 6 atoms in the primitive cell, and didn't keep that symmetry.", "The crystal lies 31 meV per atom above another structure of this formula, one from OQMD in space group P6_3/mmc.", "The starting and relaxed structures are both distorted forms of one more symmetric crystal, but about different axes of it. The given structure, and any values by direction, are those of one domain of that distortion. A mixture of domains, or warmth, could average the distortion out."]}, "run_times": {"this_property": ["Our DFT code, r²SCAN single point with Bader charges (12 atoms, 500 k-points, spin-polarised): 89 s on 16 vCPUs (Intel Xeon)."]}}